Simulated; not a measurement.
{"formula": "ZrTi2AuN", "space_group": "P4/mmm", "property": "orbital make-up of the electronic states", "method": {"name": "r²SCAN, with Löwdin's projections of the states", "program": "our DFT code", "known_error": "In our tests on 61 crystals, our DFT code and VASP agreed within 0.05 eV on a centre and 1 point on a share nine times in ten, but another choice of orbitals often changes a share by 10 to 60% of itself, and typically moves a centre by 0.1 eV, or by 0.3 for an early metal's d and 0.7 for a metal's p."}, "notes": ["Our DFT code projects the states on free atoms' orbitals, made orthogonal by Löwdin's method, and our own script averages over energy, so counts and shares are approximate.", "A shell's centre is the mean energy of the middle 80% of its filled states, over all its element's atoms, and its marks are the means around their 10% and 90% points. Its count includes its share of the bonds, so a formally empty shell has one too.", "What a shell has below the lowest energy that is counted, as in the 2s bands of N, O and F, is left out, so its count can be short.", "Energies are from the Fermi level, and states are counted down to −12 eV. A shell may have gaps between its marks, so its centre is a mean and needn't be a level. Weight in a distant band can pull a mark far out, and the centre too.", "Densities of states are of both spins, and are converged to about 5%, except beside narrow peaks and in dips. Those at the Fermi level are averaged over about 0.1 eV, so beside a steep edge they take in its tail.", "The rest of the states lies in shells that aren't named, such as most elements' outer s, or in no orbital, as between the atoms. Most metals' empty p shells aren't projected on, so their neighbours' counts and shares take in part of that weight.", "These states are calculated without spin–orbit coupling, which would split Au 5d.", "The remaining notes are on the crystal's structure and ground state.", "r²SCAN can give a metal moments that are too large, or that the real one lacks, and can choose the wrong order."], "values": {"filled_shells": {"Zr 4d": {"electrons_per_atom": 3.0, "centre_eV": -2.6, "lower_mark_eV": -6.0, "upper_mark_eV": -0.4}, "Ti 3d": {"electrons_per_atom": 2.8, "centre_eV": -1.9, "lower_mark_eV": -5.6, "upper_mark_eV": -0.3}, "Au 5d": {"electrons_per_atom": 9.5, "centre_eV": -5.11, "lower_mark_eV": -5.6, "upper_mark_eV": -4.3}, "N 2p": {"electrons_per_atom": 4.2, "centre_eV": -5.26, "lower_mark_eV": -6.6, "upper_mark_eV": -4.0}}, "states_at_the_fermi_level_per_eV_per_atom": 0.46, "mean_states_per_eV_per_atom_in_ranges_from_the_fermi_level": {"−1.5 to 0 eV": 0.78, "−0.3 to 0 eV": 0.66, "0 to 0.3 eV": 0.42, "0 to 1.5 eV": 0.8}, "shares_at_the_fermi_level_percent": {"Ti 3d": 68, "Zr 4d": 21, "Au 5d": 5, "N 2p": 1, "the rest": 5}, "states_at_the_fermi_level_per_eV_per_atom_of_its_element": {"Zr 4d": 0.48, "Ti 3d": 0.78, "Au 5d": 0.12, "N 2p": 0.033}}, "structure": {"cell": {"a": 4.128, "c": 4.468}, "sites": [["Zr", "1a", 0, 0, 0], ["Ti", "2e", 0, 0.5, 0.5], ["Au", "1c", 0.5, 0.5, 0], ["N", "1b", 0, 0, 0.5]], "relaxed_in": "r²SCAN", "starting_structure": "a calculated one from the Alexandria database"}, "ground_state": {"method": "r²SCAN", "program": "our DFT code", "energy_above_hull_meV_per_atom": 26, "magnetic_order": "antiferromagnetic"}, "notes_on_the_results": {"notes": ["Within 1.5 eV of the Fermi level the density of states, per eV and atom and averaged over about 0.1 eV, is highest (1.32) at +0.80 eV. Within 1.5 eV of the Fermi level it is lowest (0.40) at +0.25 eV."]}, "run_times": {"this_property": ["Our DFT code, r²SCAN single point with density of states (10 atoms, 324 k-points, 2,048-point k-mesh for the density of states, spin-polarised): 31 s on 16 vCPUs (AMD EPYC)."]}}